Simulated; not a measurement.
{"formula": "Te2O3F2", "space_group": "P-1", "property": "point defect", "of": {"defect": "C on O's site", "site": ["O", "2i", 0.0104, 0.8726, 0.7044]}, "method": {"name": "r²SCAN+rVV10 supercell at one k-point, searched from several starting structures in PBEsol, corrected for its size, and set against HSE06's band edges", "program": "VASP 6.6.1, with our DFT code for the band edges and the permittivity, and pydefect 0.10.1 for the correction", "known_error": "Twenty-four acceptors' levels were 0.26 eV from measured ones on average, and mostly too deep; formation energies were 0.5 eV off for Schottky and Frenkel pairs, nearly all in halides, and a like calculation of neutral oxygen vacancies was 0.8 eV off."}, "notes": ["Charges from +4 to −2 were calculated, in a supercell of 70 atoms whose images lie 9.9 Å apart. There, at one mean-value k-point, away from Γ, VASP relaxed 28 defect structures with PBEsol, and then, with r²SCAN+rVV10, the best at each charge that the defect held. A relaxation stops, often at its first step in the second functional, once it is predicted to gain under 4 meV more in the first or 8 meV in the second, and that gain is counted. One that runs out of steps may have up to 50 meV left. The size correction (after Kumagai and Oba) uses a static permittivity of 8 to 21 by axis. Of three sites it is on the one that is lowest at a charge of −2, by 0.05 and 0.42 eV in PBEsol. Its other charges were started only there, and on another site its levels may differ.", "The remaining notes are on the crystal's structure and ground state.", "The gap in r²SCAN+rVV10 is typically 20 to 30% too narrow, by our tests."], "caution": "Some of these results are doubtful; see the notes after them.", "values": {"host_band_gap_eV": 4.66, "stable_charges": [4, 3, 2, -2], "further_charges_may_be_stable": true, "transition_levels": [{"charges": "+4/+3", "above_valence_band_eV": 1.55, "below_conduction_band_eV": 3.11}, {"charges": "+3/+2", "above_valence_band_eV": 1.62, "below_conduction_band_eV": 3.04}, {"charges": "+2/-2", "above_valence_band_eV": 2.62, "below_conduction_band_eV": 2.04}], "formation_energy_with_fermi_level_at_valence_band_top_eV": {"+4": -3.56, "+3": -2.01, "+2": -0.39, "+1": 2.3, "0": 5.36, "-1": 7.84, "-2": 10.07}, "formation_energy_with_fermi_level_in_mid_gap_eV": 4.27, "growth_for_these_energies": {"favours_the_defect": "most", "chemical_potentials_from_elements_at_0_K_eV": {"C": -0.65, "O": -1.75}, "in_equilibrium_with": ["elemental Te", "solid TeOF₂ from the Materials Project", "solid CO₂ from the Materials Project"]}, "unpaired_electrons": {"+4": 0, "+3": 1, "+2": 0, "-2": 0}, "capture_of_a_carrier": {"charge_before": -1, "captures": "electron", "zero_phonon_line_eV": 2.43, "relaxation_energy_eV": 1.43, "mean_phonon_energy_meV": 37, "huang_rhys_factor": 38.2, "classical_barrier_to_nonradiative_capture_eV": 0.17, "emission_peak_if_radiative_eV": 1.0, "emission_width_at_300_K_eV": 0.69}}, "structure": {"cell": {"a": 5.073, "b": 6.225, "c": 6.821, "alpha": 98.32, "beta": 110.6, "gamma": 92.58}, "sites": [["Te", "2i", 0.1189, 0.4026, 0.2151], ["Te", "2i", 0.364, 0.0279, 0.7552], ["O", "2i", 0.0104, 0.8726, 0.7044], ["O", "2i", 0.14, 0.6838, 0.0665], ["O", "2i", 0.3874, 0.1504, 0.0699], ["F", "2i", 0.1762, 0.4606, 0.708], ["F", "2i", 0.3897, 0.8019, 0.5224]], "relaxed_in": "r²SCAN+rVV10", "starting_structure": "a calculated one from the Materials Project"}, "ground_state": {"method": "r²SCAN+rVV10", "program": "our DFT code", "energy_above_hull_meV_per_atom": 0, "magnetic_order": "none"}, "notes_on_the_results": {"notes": ["Aligned by the mean electrostatic potential, HSE06's valence-band top lies 0.54 eV below r²SCAN+rVV10's, and its conduction-band bottom 0.32 eV above r²SCAN+rVV10's, whose gap is 3.80 eV with the supercell's settings. These values leave out spin–orbit coupling, which narrows the ground state's gap by 0.06 eV. Unless it is said below, a deep level stays put while those edges move, so its depth changes by that edge's shift.", "The level (+2/−2) takes more than one electron at once (negative U), and there the charge +1 lies 0.07 eV higher, 0 lies 0.52 eV higher and −1 lies 0.38 eV higher.", "At a charge of −2, it has 3 Te at 2.02 to 2.06 Å, where O had 2 Te at 1.89 to 2.02 Å, and lies 0.4 Å off the site, and one Te atom has moved 0.8 Å towards the defect's site. At a charge of +2, it has 2 O at 1.26 Å, where O had 2 Te at 1.89 to 2.02 Å (of which 2 Te are now 2.14 to 3.84 Å away), and lies 2.5 Å off the site, and one F atom has moved 2.8 Å towards the defect's site. At a charge of +3, with one unpaired electron and 63% of the atoms' spin on one Te, it has 2 O at 1.24 Å, where O had 2 Te at 1.89 to 2.02 Å (of which 2 Te are now 2.18 to 3.98 Å away), and lies 2.5 Å off the site, and one F atom has moved 2.8 Å towards the defect's site. At a charge of +4, it has 2 O at 1.27 to 1.34 Å, where O had 2 Te at 1.89 to 2.02 Å (of which 2 Te are now 2.74 to 3.04 Å away), and lies 1.7 Å off the site, and one Te atom has moved 1.2 Å away from the defect's site.", "At a charge of 0 it or the atoms near it can rearrange, but the best such structure that was found misses being stable by 0.52 eV where it comes nearest: it has 2 O at 1.37 to 1.40 Å, where O had 2 Te at 1.89 to 2.02 Å (of which 2 Te are now 2.13 to 2.34 Å away), and lies 1.8 Å off the site, and one F atom has moved 2.6 Å towards the defect's site.", "At a charge of −1 the defect can capture an electron from the conduction-band bottom, which frees 2.43 eV. The atoms then move, by 4.6 amu^½ Å in mass-weighted distance, and give 1.43 eV to phonons, so the emission peaks at 1.00 eV. Of that relaxation, 0.50 eV is the correction for the cell's size, mostly for the ions' polarisation beyond it. The motion and its forces are only those within the cell. By the forces that set off that motion, the phonons' mean energy is 37 meV, and so the Huang–Rhys factor is 38. That makes the band 0.54 eV wide at half its height in the cold, and 0.69 eV at 300 K. The two states' parabolas cross 0.17 eV up, which is the classical barrier to capture without light. Any error in HSE06's gap passes into these energies. This capture is at the level (−1/−2), 2.23 eV above the valence-band top and 2.43 eV below the conduction-band bottom. That isn't among the levels above, since the state at a charge of −1 misses being stable by 0.38 eV where it comes nearest. In that state, with one unpaired electron and 72% of the atoms' spin on one C, it has 3 Te at 2.07 to 2.35 Å, where O had 2 Te at 1.89 to 2.02 Å, and lies 0.4 Å off the site. Stiff modes rule the phonons' mean energy, so the Huang–Rhys factor is a lower bound. The electron is taken from its band's edge, though by this method it first traps itself in this crystal, by 0.79 eV, which would lower the zero-phonon line by as much. In our tests in GaN, this method's emission peaks were 0.15 to 0.9 eV too low.", "At a charge of +4 at least one starting structure didn't settle, or rearranged the whole cell, and is left out.", "F₂ and O₂ are taken as no richer than at 1000 K and 1 bar, and all else is at 0 K. With the Fermi level less than 0.89 eV above the valence-band top its energy is below zero, so it would form until it had pushed the Fermi level back.", "The charge +3 is stable by only 0.04 eV, which is within this method's error, so it may not be stable at all. No charge more positive than +4 was calculated, though it may reach one, so a level may be missing, and the formation energy too high. At a charge of +2 and +3 it has moved so far that it is really an interstitial beside a vacancy. Only the nearest neighbours are listed, so longer bonds may be left out. HSE06 often makes so wide a gap too narrow, by a few tenths of an eV or, in the widest, by over 2 eV, so levels may lie further from one edge or both than is given, and one just inside the true gap may be missed. The edges' error also passes into the formation energies of charged states, and of those with a shallow or localised carrier."]}, "run_times": {"this_property": ["Our DFT code, r²SCAN single point (14 atoms, 48 k-points): 10 s on 4 vCPUs (AMD EPYC).", "Our DFT code, r²SCAN single point (14 atoms, 210 k-points): 9 s on 16 vCPUs (AMD EPYC).", "Our DFT code, r²SCAN single point with band energies, 2 runs (14 atoms): 8 s (112 k-points, bands at 4 k-points) and 11 s (48 k-points, bands at 179 k-points) on 16 vCPUs (AMD EPYC).", "Our DFT code, r²SCAN single point with band energies, 2 runs (14 atoms, 48 k-points): 11 s (bands at 15 k-points) and 12 s (bands at 38 k-points) on 4 vCPUs (AMD EPYC).", "Our DFT code, HSE06 single point with band energies (14 atoms, 36 k-points, bands at 6 k-points): 83 s on 16 vCPUs (AMD EPYC).", "Our DFT code, r²SCAN DFPT Γ-point phonons, permittivity and Born charges with their ground state (14 atoms, 48 k-points, further k-points of its own for the field's response): 34 s on 16 vCPUs (AMD EPYC).", "pydefect, finite-size charge corrections, 31 runs: 2 to 4 s each on 4 vCPUs, summing to 74 s.", "Its runs, timed or not, include those on the perfect crystal, and any on an element, but not those behind its hull of competing phases."]}}